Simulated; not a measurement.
{"formula": "GaS", "space_group": "P-6m2", "property": "phonon spectrum", "method": {"name": "harmonic phonons by finite displacements in r²SCAN+rVV10", "program": "The DFT code for the forces and phonopy 4.13 for the interpolation, with our own scripts for the force constants and sums", "known_error": "In our tests of r²SCAN on insulators without moments, the highest optical frequency at Γ, without any longitudinal shift, was typically 1.3% from the measured one (91 crystals) and the entropy at 298 K 1.2% (62), with nine in ten within about 6 and 4%, but one soft polar mode was 30% too low."}, "notes": ["The force constants are from frozen waves at 4 distinct wavevectors, on a superlattice that is at least 7 Å across.", "The LO–TO splitting is from Born charges and ε∞ found by perturbation theory with r²SCAN.", "The sums over the modes are given whether or not the crystal survives to each temperature, and leave out anharmonicity and thermal expansion.", "An instability between the calculated wavevectors could be missed, as could a weak one to a uniform strain.", "The Debye temperature is that of a Debye spectrum with the same mean frequency, and can lie far from the usual one, which rests on the sound waves.", "The dispersion's lines are in the reciprocal axes of the conventional cell, and run from Γ up to the wave that doubles the primitive cell. A point with * is interpolated, which is least sure for the lowest branches, and can make a real mode imaginary. At ζ = 0 the longitudinal modes have their shift for that direction. On a superlattice under 10 Å across, a low mode with * can be off by half or more, as one was in our test of HfVGe.", "The remaining notes are on the crystal's structure and ground state.", "The gap in r²SCAN+rVV10 is typically 20 to 30% too narrow, by our tests."], "caution": "Some of these results are doubtful; see the notes after them.", "structure": {"cell": {"a": 3.58, "c": 15.522}, "sites": [["Ga", "2g", 0, 0, 0.0785], ["Ga", "2h", "1/3", "2/3", 0.4215], ["S", "2g", 0, 0, 0.3525], ["S", "2i", "2/3", "1/3", 0.1475]], "relaxed_in": "r²SCAN+rVV10", "starting_structure": "a calculated one from the Alexandria database"}, "values": {"has_imaginary_modes": false, "highest_frequency_cm-1": 377, "optical_frequencies_at_gamma_cm-1": [23, 23, 42, 72, 72, 75, 75, 182, 189, 291, 291, 293, 293, 295, 295, 298, 298, 322, 341, 364, 366], "frequencies_at_zone_boundary_cm-1": {"A": [16, 16, 16, 16, 29, 29, 73, 73, 74, 74, 186, 186, 291, 291, 292, 292, 296, 296, 297, 297, 339, 340, 365, 365], "M": [87, 88, 89, 91, 103, 107, 117, 118, 172, 175, 224, 226, 296, 300, 301, 304, 305, 308, 313, 316, 341, 344, 376, 377], "L": [88, 88, 89, 89, 105, 105, 118, 118, 173, 173, 225, 225, 297, 298, 303, 304, 306, 306, 314, 315, 342, 343, 377, 377]}, "dispersion_cm-1": {"(ζ, 0, 0)": {"ζ = 0": [0, 0, 0, 23, 23, 42, 72, 72, 75, 75, 182, 189, 291, 291, 293, 293, 295, 298, 298, 322, 341, 359, 364, 366], "ζ = 1/8*": [28, 34, 41, 48, 71, 72, 81, 83, 102, 104, 182, 188, 291, 294, 296, 299, 304, 309, 315, 318, 336, 355, 361, 364], "ζ = 1/4*": [56, 62, 64, 66, 98, 100, 105, 112, 144, 148, 192, 194, 293, 296, 298, 301, 307, 312, 324, 326, 339, 340, 363, 369], "ζ = 3/8*": [79, 80, 82, 83, 106, 112, 112, 113, 167, 171, 214, 216, 296, 299, 300, 303, 303, 307, 317, 324, 338, 344, 372, 375], "ζ = 1/2": [87, 88, 89, 91, 103, 107, 117, 118, 172, 175, 224, 226, 296, 300, 301, 304, 305, 308, 313, 316, 341, 344, 376, 377]}, "(ζ, ζ, 0)": {"ζ = 0": [0, 0, 0, 23, 23, 42, 72, 72, 75, 75, 182, 189, 291, 291, 293, 293, 295, 298, 298, 322, 341, 359, 364, 366], "ζ = 1/6*": [62, 67, 81, 84, 105, 108, 114, 115, 148, 151, 196, 196, 297, 300, 303, 305, 305, 310, 324, 327, 337, 338, 362, 366], "ζ = 1/4*": [69, 75, 77, 78, 131, 132, 136, 138, 170, 171, 210, 211, 300, 302, 309, 309, 311, 312, 323, 325, 331, 335, 364, 366], "ζ = 1/3*": [56, 56, 78, 79, 141, 142, 148, 148, 182, 182, 212, 213, 298, 299, 307, 307, 319, 321, 325, 326, 332, 333, 360, 361], "ζ = 1/2": [87, 88, 89, 91, 103, 107, 117, 118, 172, 175, 224, 226, 296, 300, 301, 304, 305, 308, 313, 316, 341, 344, 376, 377]}, "(0, 0, ζ)": {"ζ = 0": [0, 0, 0, 23, 23, 42, 72, 72, 75, 75, 182, 189, 291, 291, 293, 293, 295, 295, 298, 298, 338, 341, 364, 366], "ζ = 1/8*": [4, 4, 8, 22, 22, 41, 72, 72, 75, 75, 182, 189, 291, 291, 293, 293, 295, 295, 298, 298, 338, 341, 364, 366], "ζ = 1/4*": [8, 8, 16, 21, 21, 39, 73, 73, 75, 75, 183, 188, 291, 291, 293, 293, 296, 296, 298, 298, 338, 341, 364, 366], "ζ = 3/8*": [12, 12, 19, 19, 23, 35, 73, 73, 74, 74, 184, 187, 291, 291, 292, 292, 296, 296, 297, 297, 339, 340, 364, 365], "ζ = 1/2": [16, 16, 16, 16, 29, 29, 73, 73, 74, 74, 186, 186, 291, 291, 292, 292, 296, 296, 297, 297, 339, 340, 365, 365]}}, "density_of_states": {"bin_width_cm-1": 20, "percent_of_modes": [0, 1, 3, 9, 8, 8, 6, 2, 5, 3, 5, 1, 0, 0, 7, 21, 10, 3, 8]}, "mean_frequency_cm-1": 222, "mean_frequency_by_element_cm-1": {"Ga": 177, "S": 267}, "debye_temperature_of_the_mean_frequency_K": 426, "widest_gap_cm-1": 65, "branch_groups": [{"branches": 12, "range_cm-1": [0, 226], "kinetic_energy_percent": {"Ga": 72, "S": 28}}, {"branches": 12, "range_cm-1": [291, 377], "kinetic_energy_percent": {"S": 72, "Ga": 28}}], "zero_point_energy_meV_per_atom": 41.3, "vibrational_free_energy_meV_per_atom": {"50 K": 41, "100 K": 38, "200 K": 22, "298 K": -3, "600 K": -121, "1000 K": -336}, "vibrational_entropy_J_per_K_mol_atoms": {"50 K": 3.0, "100 K": 9.1, "200 K": 20.3, "298 K": 28.7, "600 K": 45.1, "1000 K": 57.6}, "isochoric_heat_capacity_J_per_K_mol_atoms": {"50 K": 5.7, "100 K": 12.3, "200 K": 19.7, "298 K": 22.3, "600 K": 24.2, "1000 K": 24.7}, "isochoric_specific_heat_at_298_K_J_per_g_K": 0.438, "mean_on_site_force_constant_N_per_m": {"Ga": 172, "S": 152}, "rms_displacement_along_one_axis_at_298_K_Å": {"Ga": 0.104, "S": 0.102}, "rms_displacement_along_one_axis_at_0_K_Å": {"Ga": 0.045, "S": 0.051}, "rms_displacement_by_axis_at_298_K_Å": {"Ga": {"c": 0.11, "perpendicular to c": 0.1}, "S": {"c": 0.118, "perpendicular to c": 0.094}}}, "measured": ["Measured on GaS (hexagonal, P63/mmc): Debye temperature 215 K.", "Measured on GaS (P63/mmc): heat capacity 10.998 cal/(mol K) (298 K).", "Measured on GaS (P63/mmc): heat capacity 10.998 cal/(mol K), or 23.008 J/(K·mol of atoms) (298 K).", "Measured on GaS (β, P63/mmc): highest zone-centre phonon 357.6 cm⁻¹ (298 K, A1g mode, Raman).", "Measured on GaS (layered hexagonal, P63/mmc): highest zone-centre phonon 359 cm⁻¹ (Raman spectroscopy).", "Measured on GaS (β, P63/mmc): highest zone-centre phonon 360.7 cm⁻¹ (293 K, A1g, Raman-active modes, Raman scattering).", "Measured on GaS (P63/mmc): standard entropy 57.1 J/(mol K) (298 K, low-temperature calorimetry).", "Measured on GaS (P63/mmc): standard entropy 57.1 J/(mol K), or 28.55 J/(K·mol of atoms) (298 K, low-temperature calorimetry).", "Measured on GaS (P63/mmc): standard entropy 13.8 cal/(mol K) (298 K)."], "ground_state": {"method": "r²SCAN+rVV10", "program": "dft", "energy_above_hull_meV_per_atom": 0, "magnetic_order": "none"}, "notes_on_the_results": {"notes": ["The optical frequencies at Γ are without the shift of the longitudinal modes, which takes none above the highest.", "The zone's boundary is listed only where a wave doubles the cell. The softest mode there has 69% of its kinetic energy on Ga and 31% on S, and moves the atoms mostly perpendicular to c.", "The displacements are rough, since they rest on long waves that slide layers, chains or molecules past one another."]}, "run_times": {"this_property": ["r²SCAN+rVV10 single point (8 atoms, 200 k-points): 15 s on 4 vCPUs (AMD EPYC).", "r²SCAN+rVV10 single point, 28 runs: from 8 s (8 atoms, 200 k-points) to 16 s (16 atoms, 100 k-points) on 16 vCPUs (AMD EPYC), summing to 5.6 min.", "r²SCAN DFPT permittivity and Born charges with their ground state (8 atoms, 128 k-points, further k-points of its own for the field's response): 19 s on 16 vCPUs (AMD EPYC).", "phonopy, phonon spectrum and thermal properties from given force constants (8 atoms): 2 s on 4 vCPUs (Intel Xeon).", "phonopy, phonon density of states from given force constants (8 atoms): 2 s on 4 vCPUs (Intel Xeon).", "phonopy, phonon dispersion from given force constants (8 atoms): 3 s on 4 vCPUs (Intel Xeon).", "Together these used 96 vCPU-minutes."]}}